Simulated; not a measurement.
{"series": "Pt through openings in monolayer 1T-TiS₂", "what_changes": "the opening", "about": "These values are gathered from the members' own records, and the series may have further members that aren't given here. A pair of members is compared in the methods that have both. The methods disagree on it if two put it in opposite orders, each by more than any stated margin, and it's otherwise too close to tell if one is within that margin. Signs are counted likewise. A percentage is null where the mean size is within the margin. Agreement between methods doesn't show that they're right.", "quantities": [{"quantity": "the barrier for one neutral atom to pass through, from where it lands on the upper face (0 where it falls into the opening; a low one can hide a deep trap, as it leaves out the energy to get away), in eV", "methods_and_checks": ["Plane-wave PAW DFT in our DFT code, on a neutral, free-standing sheet. r²SCAN+rVV10 (in TaS₂ and NbS₂, rev-vdW-DF2) relaxed the minima and paths, which the learned potential PET-MAD-S 1.6 proposed, and the other functionals are single points at its structures. The barriers are unchecked, as we found no measured one for a metal's passage through a known opening. Against related measurements, mostly on supported sheets or bulk crystals, r²SCAN+rVV10 missed two of our marks. Taking a top under the free atom's energy plus 0.3 eV as passable, it gave 4 of 5 reported outcomes (3 of them inferred with DFT's help), but not the only one that was blocked, Au at bilayer silica. For K on graphene it gave a binding 46% (0.46 eV) stronger, and a height just over 7% lower, than those on graphite, against marks of 25% and 7%. It met our marks on 6 bond lengths in graphene's holes (1.2% off on average; 4 are EXAFS fits of N-doped carbon powders) and on adatoms' sites and magnetism (5 of 6 right, but not Co's site). The search can miss a lower path or minimum. A second one, with other random starts and twice the effort, moved 5 of 58 random cases' barriers by over 0.1 eV: one down by 0.4 eV (53%), and four up by 8 to 14%. Another learned potential led DFT to a barrier over 0.1 eV lower in 2 of 27 (by 4 to 5%), and to such a deeper minimum in 1 of 28 (by 7% of its binding). Cells about twice as large moved 10 barriers by 0.05 eV on average (1.5% of their mean, but 45% of the smallest), and their binding energies by up to 7%, though the cases that depend most on the k-mesh weren't among them. In 4 cases VASP, on the same structures, differed by up to 0.02 eV in the barrier (at most 8%) and up to 0.13 eV in the binding energy (29% of that one)."], "members": [{"member": "no defect", "r²SCAN+rVV10": 1.93, "HSE06+rVV10": 1.94, "rev-vdW-DF2": 1.81, "RPBE": 1.94}, {"member": "one S vacancy in the upper face", "r²SCAN+rVV10": 1.99, "HSE06+rVV10": 2.06, "rev-vdW-DF2": 1.82, "RPBE": 1.97}, {"member": "two S vacancies, one in each face and as close as they can be", "r²SCAN+rVV10": 0.94, "HSE06+rVV10": 0.9, "rev-vdW-DF2": 0.82, "RPBE": 0.87}], "agreement": {"margin": 0.1, "all methods": {"on_each_member's_sign": {"agree": 3, "disagree": 0}, "on_each_pair's_order": {"agree": 2, "disagree": 0, "too_close_to_tell": 1}}, "HSE06+rVV10 against r²SCAN+rVV10": {"on_each_member's_sign": {"agree": 3, "disagree": 0}, "on_each_pair's_order": {"agree": 2, "disagree": 0, "too_close_to_tell": 1}, "mean_difference": 0.0133, "mean_absolute_difference_as_percent_of_the_mean_size": 2.5, "mean_absolute_difference_in_changes_between_members_as_percent_of_their_mean_size": 10.5}, "rev-vdW-DF2 against r²SCAN+rVV10": {"on_each_member's_sign": {"agree": 3, "disagree": 0}, "on_each_pair's_order": {"agree": 2, "disagree": 0, "too_close_to_tell": 1}, "mean_difference": -0.137, "mean_absolute_difference_as_percent_of_the_mean_size": 8.4, "mean_absolute_difference_in_changes_between_members_as_percent_of_their_mean_size": 4.8}, "RPBE against r²SCAN+rVV10": {"on_each_member's_sign": {"agree": 3, "disagree": 0}, "on_each_pair's_order": {"agree": 2, "disagree": 0, "too_close_to_tell": 1}, "mean_difference": -0.0267, "mean_absolute_difference_as_percent_of_the_mean_size": 2.1, "mean_absolute_difference_in_changes_between_members_as_percent_of_their_mean_size": 7.6}}}, {"quantity": "the atom's binding energy in the deepest minimum that was found at the opening with the sheet's atoms in their places, from the free atom (positive where it binds), in eV", "methods_and_checks": ["Plane-wave PAW DFT in our DFT code, on a neutral, free-standing sheet. r²SCAN+rVV10 (in TaS₂ and NbS₂, rev-vdW-DF2) relaxed the minima and paths, which the learned potential PET-MAD-S 1.6 proposed, and the other functionals are single points at its structures. The barriers are unchecked, as we found no measured one for a metal's passage through a known opening. Against related measurements, mostly on supported sheets or bulk crystals, r²SCAN+rVV10 missed two of our marks. Taking a top under the free atom's energy plus 0.3 eV as passable, it gave 4 of 5 reported outcomes (3 of them inferred with DFT's help), but not the only one that was blocked, Au at bilayer silica. For K on graphene it gave a binding 46% (0.46 eV) stronger, and a height just over 7% lower, than those on graphite, against marks of 25% and 7%. It met our marks on 6 bond lengths in graphene's holes (1.2% off on average; 4 are EXAFS fits of N-doped carbon powders) and on adatoms' sites and magnetism (5 of 6 right, but not Co's site). The search can miss a lower path or minimum. A second one, with other random starts and twice the effort, moved 5 of 58 random cases' barriers by over 0.1 eV: one down by 0.4 eV (53%), and four up by 8 to 14%. Another learned potential led DFT to a barrier over 0.1 eV lower in 2 of 27 (by 4 to 5%), and to such a deeper minimum in 1 of 28 (by 7% of its binding). Cells about twice as large moved 10 barriers by 0.05 eV on average (1.5% of their mean, but 45% of the smallest), and their binding energies by up to 7%, though the cases that depend most on the k-mesh weren't among them. In 4 cases VASP, on the same structures, differed by up to 0.02 eV in the barrier (at most 8%) and up to 0.13 eV in the binding energy (29% of that one)."], "members": [{"member": "no defect", "r²SCAN+rVV10": 4.69, "HSE06+rVV10": 4.36, "rev-vdW-DF2": 4.66, "RPBE": 3.65}, {"member": "one S vacancy in the upper face", "r²SCAN+rVV10": 5.44, "HSE06+rVV10": 5.07, "rev-vdW-DF2": 5.32, "RPBE": 4.16}, {"member": "two S vacancies, one in each face and as close as they can be", "r²SCAN+rVV10": 5.75, "HSE06+rVV10": 5.36, "rev-vdW-DF2": 5.64, "RPBE": 4.51}], "agreement": {"margin": 0.1, "all methods": {"on_each_member's_sign": {"agree": 3, "disagree": 0}, "on_each_pair's_order": {"agree": 3, "disagree": 0}}, "HSE06+rVV10 against r²SCAN+rVV10": {"on_each_member's_sign": {"agree": 3, "disagree": 0}, "on_each_pair's_order": {"agree": 3, "disagree": 0}, "mean_difference": -0.363, "mean_absolute_difference_as_percent_of_the_mean_size": 6.9, "mean_absolute_difference_in_changes_between_members_as_percent_of_their_mean_size": 5.7}, "rev-vdW-DF2 against r²SCAN+rVV10": {"on_each_member's_sign": {"agree": 3, "disagree": 0}, "on_each_pair's_order": {"agree": 3, "disagree": 0}, "mean_difference": -0.0867, "mean_absolute_difference_as_percent_of_the_mean_size": 1.6, "mean_absolute_difference_in_changes_between_members_as_percent_of_their_mean_size": 8.5}, "RPBE against r²SCAN+rVV10": {"on_each_member's_sign": {"agree": 3, "disagree": 0}, "on_each_pair's_order": {"agree": 3, "disagree": 0}, "mean_difference": -1.19, "mean_absolute_difference_as_percent_of_the_mean_size": 22.4, "mean_absolute_difference_in_changes_between_members_as_percent_of_their_mean_size": 22.6}}}]}